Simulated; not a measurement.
{"step": "As• + H₂S → As–SH + H", "site": "a dangling bond on As, backed by one Al, one Ga and one In", "place": "1.0 Å into the In₀.₅Ga₀.₅As from interface 2, the lower As-terminated (001) face of In₀.₅Ga₀.₅As under Al₂O₃", "stack": "Al₂O₃ on As-terminated In₀.₅Ga₀.₅As(001)", "series": ["a molecule that passivates one dangling bond and frees an H atom (at H107, a dangling bond on As, backed by one Al, one Ga and one In) in a stack of Al₂O₃ on As-terminated In₀.₅Ga₀.₅As(001), by the molecule", "the step X• + H₂S → X–SH + H (X is the site's own atom), at the dangling bonds in a stack of Al₂O₃ on As-terminated In₀.₅Ga₀.₅As(001)"], "model": "The clean cell has 247 atoms and is 11.8 × 11.7 Å in the plane. It repeats 20 Å of In₀.₅Ga₀.₅As and 12 Å of amorphous Al₂O₃, with no vacuum. The cell is a periodic stack of 20 Å of In₀.₅Ga₀.₅As(001), at its own r²SCAN lattice in the plane, and 12 Å of amorphous Al₂O₃, of about 3.2 g/cm³. The alloy is ordered, with In and Ga in alternate planes that are normal to the interface. The channel's two faces have 13 As–Al and 4 As–H bonds, and 4 As–As between their own atoms. The film has just enough oxygen to close every shell. The learned potentials NEP89 and PET-MAD melted the film and cooled it over about 110 ps, with restraints that kept the faces' chosen bonds, the layers and a small dipole, and kept it from crystallising. It was chosen from several such quenches for a clean gap and a weak field in the channel, in r²SCAN. r²SCAN made and undid 12 defects in it, to let it settle, and relaxed its atoms and its period. A real interface has many local structures, and this is only one model. Its faces' As was allowed to bond to the film's metal but not to O, which sets a large dipole. Seven As atoms there are threefold. In HSE06 the film's bands, and probably its defects' levels with them, lie 1.7 eV lower against the channel than on a cation-terminated (001) face, and the barrier for electrons is 1.1 eV in place of 2.8. Measured barriers are nearer the latter.", "method": "Plane-wave PAW DFT in our DFT code, with waves that fade out about a cutoff of 510 eV and end at 561, the one k-point (¼, ¼, ¼) and 0.01 eV of Gaussian smearing. A model of springs sketched routes for this step, with its possible partners and the sides from which they meet. PET-MAD and another learned potential followed those, and proposed 8 routes. The meta-GGA r²SCAN took a single point at each one's top, and relaxed the ends of each, with all atoms free in a fixed lattice. It ran a climbing-image nudged elastic band of five inner images on 2 of them, and the one with about the lowest top is given, with a preference for the named bonds and for low ends. The screened hybrid HSE06 then relaxed that route's ends and band again. The values in the double range-separated hybrid HISS and the long-range corrected hybrid LC-ωPBE are single points on HSE06's structures. The values in r²SCAN+rVV10 and the GGA RPBE are single points on r²SCAN's structures. The periodic images of each stage's fitted dipole are removed by this study's own model of layered dielectrics. Every functional's start, top and end were solved with a search for lower electronic states. This is one step at one site of one model, and another mechanism can be lower. The energies have no vibrations, tunnelling or temperature.", "known_errors": "Against 10 measured activation energies of H₂'s reaction with dangling bonds and of the H's loss, with zero-point terms, HSE06 was 0.35 eV off on average (16% of their size). That missed our marks, but beat predicting no change between like cases. The others' mean misses were: HISS 0.36 eV (17%), r²SCAN 0.39 eV (18%). At the Si and Ge of a channel, its barriers counted from H₂ in the gas were on average 0.33 eV too low (21%), and its energies to free an H atom 0.48 eV too high (18%). Some of the measured barriers count from H₂ dissolved in the oxide, which could move that first error by 0.1 eV (6%) either way. Those are all in Si, SiGe, SiC or SiO₂, and no other material's, passivant's or step's energy was checked. In 162 cases drawn at random, a wider search from another seed found a top over 0.1 eV lower in r²SCAN for 11, by up to 1.05 eV (65% of its barrier). In 124 cases, VASP's r²SCAN barrier on the same structures differed by 0.01 eV on average (0.9%). A site alone was relaxed once from the clean stack's structure, with no search for lower forms. ", "notes": ["In HSE06 and r²SCAN the H that is given off ends bonded to In15, and not as a free atom.", "In HSE06 and r²SCAN the program warned that an end may lie above its minimum, which would make the barrier from it too low.", "In HSE06 the end lies under 0.03 eV below the top, and so is hardly a minimum.", "In HSE06 the path from the end has to climb at least 1.21 eV out of a well past the top, which is more than its barrier. So no rate is given that way.", "In HSE06 the path passes a well of at least 1.21 eV, so it is more than one step, and only one of its tops was climbed.", "In HSE06 the path dips at least 1.21 eV under its start on that side of the top, so the barrier from that dip is higher.", "In r²SCAN the path passes a well of at least 0.61 eV, so it is more than one step, and only one of its tops was climbed.", "In r²SCAN the path dips at least 0.61 eV under its start on that side of the top, so the barrier from that dip is higher.", "In r²SCAN the path dips at least 0.43 eV under its end on that side of the top, so the barrier from that dip is higher.", "HSE06's band came to another top than r²SCAN's, with an atom over 0.7 Å away. So their barriers differ by the route as well as by the functional, and the top's vibrations aren't those of HSE06's.", "In HISS the top's final energy lies 0.11 eV under an end's, which stands for it.", "In LC-ωPBE the top's final energy lies 0.45 eV under an end's, which stands for it."], "conventions": "The reaction energy is the end's less the start's. Each is this route's own local minimum, with the reactants or the products side by side, and their lowest form can lie well under it. Atoms keep their numbers in the clean stack, but for added ones and the site's own H, which follow those, and z runs across the layers. Each near atom is given in one periodic image, so a bond may cross the cell's edge. An IAO charge is an atom's charge in our DFT code's intrinsic atomic orbitals.", "bonds_in_HSE06": {"broken": ["In15–As20", "S248–H250"], "formed": ["As2–S248", "In15–H250", "Al188–S248"]}, "barrier_eV": {"HSE06": 0.08, "HISS": 0.0, "LC-ωPBE": 0.0, "r²SCAN": 0.48, "r²SCAN+rVV10": 0.5, "RPBE": 0.63}, "reverse_barrier_eV": {"HSE06": 0.03, "HISS": 0.13, "LC-ωPBE": 0.49, "r²SCAN": 0.48, "r²SCAN+rVV10": 0.48, "RPBE": 0.4}, "reaction_energy_eV": {"HSE06": 0.06, "HISS": -0.13, "LC-ωPBE": -0.49, "r²SCAN": 0.0, "r²SCAN+rVV10": 0.02, "RPBE": 0.24}, "agreement_of_the_functionals": {"all_give_the_reaction_energy_one_sign": false}, "paths": {"HSE06": {"distance_along_it_angstrom": [0.0, 3.38, 6.72, 9.25, 11.33, 13.44, 13.87], "uncorrected_energy_eV": [0.0, -0.47, -1.21, -0.75, -0.39, 0.08, 0.06], "lengths_angstrom": {"As2–S248": [3.36, 3.31, 3.1, 3.19, 3.18, 2.39, 2.33], "In15–As20": [2.82, 2.8, 4.09, 2.7, 3.0, 3.39, 3.39], "In15–H250": [2.69, 3.24, 2.6, 3.68, 2.52, 1.77, 1.77], "Al188–S248": [3.52, 2.43, 2.29, 2.28, 2.25, 2.31, 2.32], "S248–H250": [1.35, 1.35, 2.9, 2.89, 2.65, 3.01, 3.0]}}, "r²SCAN": {"distance_along_it_angstrom": [0.0, 2.9, 3.7, 6.92, 11.0, 15.43, 18.41], "uncorrected_energy_eV": [0.0, -0.02, -0.3, -0.61, 0.48, -0.43, 0.0], "lengths_angstrom": {"As2–S248": [3.37, 3.41, 3.33, 3.17, 2.3, 3.13, 2.35], "In15–As20": [2.84, 2.74, 2.78, 2.75, 3.22, 2.76, 3.39], "In15–H250": [2.65, 3.66, 3.55, 3.15, 4.55, 3.38, 1.77], "Al188–S248": [3.51, 2.85, 2.48, 2.3, 3.41, 2.26, 2.32], "S248–H250": [1.36, 1.39, 1.37, 2.92, 3.97, 3.01, 3.03]}}}, "hydrogen's_vibrations_in_r²SCAN": {"moving_atoms_with_all_others_held": ["H250"], "harmonic_modes_per_cm": {"start": [565, 810, 2405], "top": [281, 469, 1853], "end": [426, 530, 1572]}, "note": "The top's unstable mode needs atoms that are held here, so it isn't among these, and the top's zero-point term keeps a mode too many.", "zero_point_energy_to_add_eV": {"barrier": {"H": -0.073, "D": -0.052}, "reverse_barrier": {"H": 0.005, "D": 0.003}, "reaction_energy": {"H": -0.078, "D": -0.055}}}, "electrons_in_HSE06": {"gap of In₀.₅Ga₀.₅As, eV": 0.52, "start": {"iao_charges": {"S248": -0.01, "H249": 0.09, "H250": 0.1, "As2": -0.18}, "hirshfeld_spins": {"As1": 0.3, "As2": 0.16, "Al188": 0.09, "S248": 0.05}, "localised orbitals over the valence edge of In₀.₅Ga₀.₅As": [{"eV": 0.36, "spin": "up", "filling": 1.0, "largest_shares": {"As1": 0.25, "As2": 0.16, "H249": 0.07, "Al188": 0.06}}]}, "top": {"iao_charges": {"S248": -0.05, "H249": 0.12, "H250": -0.17, "As2": -0.05}, "hirshfeld_spins": {"As20": 0.55}, "localised orbitals over the valence edge of In₀.₅Ga₀.₅As": [{"eV": 0.91, "spin": "down", "filling": 0.0, "largest_shares": {"As20": 0.41, "H250": 0.07}}]}, "end": {"iao_charges": {"S248": -0.03, "H249": 0.12, "H250": -0.17, "As2": -0.06}, "hirshfeld_spins": {"As20": 0.55}, "localised orbitals over the valence edge of In₀.₅Ga₀.₅As": [{"eV": 0.89, "spin": "down", "filling": 0.0, "largest_shares": {"As20": 0.41, "H250": 0.06}}]}}, "ends_in_HSE06": {"start": [{"atom": "S248", "bonds_angstrom": {"H250": 1.353, "H249": 1.365}, "bond_angles_degrees": [90.5]}, {"atom": "H249", "bonds_angstrom": {"S248": 1.365}}, {"atom": "H250", "bonds_angstrom": {"S248": 1.353}}, {"atom": "As2", "bonds_angstrom": {"Ga12": 2.552, "Al188": 2.728, "In13": 2.821}, "bond_angles_degrees": [93.5, 107.0, 120.5]}], "end": [{"atom": "S248", "bonds_angstrom": {"H249": 1.37, "Al188": 2.316, "As2": 2.333}, "bond_angles_degrees": [80.5, 100.0, 105.0]}, {"atom": "H249", "bonds_angstrom": {"S248": 1.37}}, {"atom": "H250", "bonds_angstrom": {"In15": 1.769}}, {"atom": "As2", "bonds_angstrom": {"S248": 2.333, "Ga12": 2.531, "In13": 2.69}, "bond_angles_degrees": [85.0, 101.3, 103.0]}]}, "near_atoms_in_HSE06_angstrom": {"start": {"H250": [-0.12, -0.83, -0.71], "In15": [-0.2, 1.86, -0.75], "As20": [-1.84, 0.14, 0.77], "In31": [-0.32, -1.3, 2.37], "As21": [1.35, -2.67, 0.84], "S248": [0.22, -1.3, -1.94], "Ga16": [2.98, -1.03, -0.37], "As7": [2.14, 0.87, -1.98], "H249": [-1.05, -1.09, -2.38], "As23": [1.26, 3.2, 0.97], "As4": [-2.56, 2.43, -1.62], "Ga12": [-3.38, -1.48, -0.52], "In13": [-0.42, -4.05, -0.67], "As2": [-2.56, -3.15, -2.27], "O175": [-0.29, -2.47, -4.35], "O176": [0.94, 0.01, -5.08], "Al188": [-2.09, -1.74, -4.56], "Al218": [-2.58, 2.69, -3.97], "Al142": [1.09, -1.73, -5.17], "Al152": [-0.46, 1.01, -5.49], "Al115": [-0.11, -4.21, -3.8], "O163": [-1.83, -0.08, -5.27], "As3": [-5.36, -0.53, -1.81], "O231": [-4.0, -1.28, -4.89], "O131": [-3.88, 1.84, -4.86], "O127": [-1.26, -5.26, -4.68], "O177": [-3.87, -4.47, -5.07], "As1": [-4.28, -5.45, -1.93]}, "top, those over 0.1 Å from the start": {"H250": [0.0, 0.0, 0.0], "In15": [-0.06, 1.58, -0.79], "As20": [-2.39, -0.07, 1.04], "In31": [-0.46, -1.3, 2.36], "As21": [1.24, -2.6, 0.81], "S248": [-1.44, -0.91, -2.48], "Ga16": [2.88, -1.08, -0.47], "As7": [2.21, 0.79, -2.11], "H249": [-2.48, -0.09, -2.15], "As23": [1.15, 3.14, 0.93], "As4": [-2.46, 2.3, -1.53], "Ga12": [-3.74, -1.69, -0.3], "In13": [-0.48, -4.08, -0.51], "As2": [-2.44, -3.03, -2.03], "O175": [-0.17, -2.51, -4.31], "Al188": [-1.93, -1.59, -4.63], "Al218": [-2.46, 2.68, -3.9], "Al152": [-0.34, 1.06, -5.53], "Al115": [0.08, -4.25, -3.84], "O163": [-1.72, -0.02, -5.49], "As3": [-5.5, -0.67, -1.79], "O231": [-3.84, -1.28, -4.83], "O131": [-3.74, 1.88, -4.87], "O127": [-1.11, -5.26, -4.67], "O177": [-3.7, -4.46, -4.97], "As1": [-4.81, -6.06, -1.95]}, "end, those over 0.1 Å from the start": {"H250": [0.01, 0.01, 0.0], "In15": [-0.05, 1.59, -0.78], "As20": [-2.38, -0.05, 1.05], "In31": [-0.45, -1.29, 2.36], "As21": [1.26, -2.59, 0.83], "S248": [-1.42, -0.88, -2.49], "Ga16": [2.9, -1.08, -0.47], "As7": [2.22, 0.79, -2.11], "H249": [-2.45, -0.05, -2.13], "As23": [1.16, 3.16, 0.93], "As4": [-2.46, 2.3, -1.52], "Ga12": [-3.73, -1.66, -0.28], "In13": [-0.43, -4.07, -0.5], "As2": [-2.37, -2.95, -1.99], "O175": [-0.17, -2.51, -4.31], "Al188": [-1.93, -1.59, -4.63], "Al218": [-2.47, 2.68, -3.9], "Al152": [-0.34, 1.06, -5.53], "Al115": [0.09, -4.25, -3.83], "O163": [-1.72, -0.03, -5.49], "As3": [-5.49, -0.66, -1.78], "O231": [-3.84, -1.29, -4.82], "O131": [-3.74, 1.88, -4.88], "O127": [-1.11, -5.26, -4.66], "O177": [-3.7, -4.47, -4.94], "As1": [-5.06, -6.31, -2.0]}}, "other_routes_in_r²SCAN": ["Its top lies 0.84 eV under the given one's, and in it As2–S248 doesn't change as named.", "Its end relaxed to quite another structure."], "run_times": ["r²SCAN relaxation in our DFT code (247 atoms): 162 s on 16 vCPUs (AMD EPYC).", "r²SCAN single point with a search for lower states in our DFT code, 2 runs (246 to 247 atoms): 108 to 172 s each on 32 vCPUs (AMD EPYC).", "sketches of the reaction's routes from a model of springs: 4 s on 2 vCPUs (AMD EPYC).", "searches for saddles and their ends with a learned potential, and not DFT (249 atoms): 87 s on one shared H100.", "r²SCAN single point in our DFT code, 8 runs (249 atoms): 157 to 313 s each on 16 vCPUs (AMD EPYC, Intel Xeon).", "r²SCAN relaxation of a reaction's end in our DFT code, 17 runs (246 to 249 atoms): 319 to 2,769 s each on 16 vCPUs (AMD EPYC, Intel Xeon).", "search of the reaction's routes with the learned potential PET-MAD (249 atoms): 1,059 s on 16 vCPUs (AMD EPYC).", "r²SCAN elastic band in our DFT code, 2 runs (249 atoms): 4,604 to 30,665 s each on 32 vCPUs (Intel Xeon).", "r²SCAN relaxation of a reaction's end in our DFT code, 4 runs (249 atoms): 21 to 36 s each on one H100.", "r²SCAN single point with a search for lower states in our DFT code, 3 runs (249 atoms): 19 to 30 s each on one H100.", "HSE06 relaxation in our DFT code (247 atoms): 280 s on 32 vCPUs (AMD EPYC).", "HSE06 single point with a search for lower states in our DFT code, 2 runs (246 to 247 atoms): 54 to 66 s each on one H200.", "HSE06 relaxation of a reaction's end in our DFT code, 2 runs (249 atoms): 42 to 43 s each on one H100.", "HSE06 elastic band in our DFT code (249 atoms): 1,124 s on one H100.", "HSE06 single point with a search for lower states in our DFT code, 3 runs (249 atoms): 61 to 63 s each on one H100.", "HSE06 relaxation of a reaction's end in our DFT code (246 atoms): 78 s on one H200.", "HISS single point with a search for lower states in our DFT code, 3 runs (249 atoms): 78 to 94 s each on one H100.", "HISS single point with a search for lower states in our DFT code, 2 runs (246 to 247 atoms): 81 to 89 s each on one H200.", "RPBE single point with a search for lower states in our DFT code, 3 runs (249 atoms): 17 to 25 s each on one H100.", "RPBE single point with a search for lower states in our DFT code, 2 runs (246 to 247 atoms): 78 to 142 s each on 32 vCPUs (AMD EPYC).", "r²SCAN+rVV10 single point with a search for lower states in our DFT code, 3 runs (249 atoms): 20 to 28 s each on one H100.", "r²SCAN+rVV10 single point with a search for lower states in our DFT code, 2 runs (246 to 247 atoms): 88 to 185 s each on 32 vCPUs (AMD EPYC).", "LC-ωPBE single point with a search for lower states in our DFT code, 3 runs (249 atoms): 142 to 166 s each on one H100.", "LC-ωPBE single point with a search for lower states in our DFT code, 2 runs (246 to 247 atoms): 117 to 198 s each on one H200.", "r²SCAN displacements of hydrogen in our DFT code, 3 runs (249 atoms): 906 to 1,815 s each on 16 vCPUs (Intel Xeon, Intel Xeon 6975P-C)."]}